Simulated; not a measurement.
{"formula": "Li2CuRuF8", "space_group": "Cmmm", "property": "magnetic ground state among collinear orders", "method": {"name": "r²SCAN+U (U = 3 eV on Cu)", "program": "dft", "known_error": "It can choose the wrong order, or give one to a crystal that really has none, and on three antiferromagnets of divalent Cu in our tests, r²SCAN with a U made the strongest coupling 1.3 to 1.9 times the measured one. Its competing phases and elements may have used any of our builds. Put on one zero, their energies agreed within 0.13 meV per atom in nine of ten, but about one magnetic run in fifty ended in another state."}, "notes": ["The moments are spins alone, and a site's is that within a sphere whose radius is about 0.4 of its atom's shortest bond. That holds only a third to three quarters of a 4d or 5d ion's spin.", "A label such as F1 counts that element's sites, in the structure's order.", "Where Cu is beyond divalent, the gap and the moments can be false: r²SCAN with a U gave both to LaCuO₃, whose films are paramagnetic metals (Wang et al., arXiv:2504.07369, 2025)."], "caution": "Some of these results are doubtful; see the notes after them.", "values": {"magnetic_order": "antiferromagnetic", "kind_of_order_is_decided_in_this_method": false, "net_moment_μB_per_formula_unit": 0.0, "site_moments_μB": {"Cu": [0.77, -0.77], "Ru": [1.16, -1.16], "F1": [0.05, -0.05], "F2": [0.12, -0.12], "F3": [0.05, -0.05]}, "list_of_orders": [{"order": "the ground state's order (spins opposed in none of the Cu–Ru pairs at 3.19 Å and half of the Cu–Cu pairs at 4.55 Å)", "energy_meV_per_magnetic_atom": -0.9}, {"order": "spins opposed in none of the Cu–Ru pairs at 3.19 Å and all of the Cu–Cu pairs at 4.55 Å", "energy_meV_per_magnetic_atom": -0.4}, {"order": "parallel spins", "energy_meV_per_magnetic_atom": 0}, {"order": "spins opposed in all of the Cu–Ru pairs at 3.19 Å and half of the Cu–Cu pairs at 4.55 Å", "energy_meV_per_magnetic_atom": 7.2}, {"order": "Cu opposed to Ru (spins opposed in all of the Cu–Ru pairs at 3.19 Å and none of the Cu–Cu pairs at 4.55 Å)", "energy_meV_per_magnetic_atom": 8.2}]}, "structure": {"cell": {"a": 6.335, "b": 6.544, "c": 6.39}, "sites": [["Li", "4k", 0, 0, 0.2223], ["Cu", "2b", 0.5, 0, 0], ["Ru", "2c", 0.5, 0, 0.5], ["F", "4g", 0.2074, 0, 0], ["F", "4h", 0.2042, 0, 0.5], ["F", "8n", 0, 0.3045, 0.2699]], "relaxed_in": "r²SCAN+U (U = 3 eV on Cu)", "starting_structure": "a calculated one from the Alexandria database"}, "ground_state": {"method": "r²SCAN+U", "program": "dft", "energy_above_hull_meV_per_atom": 19}, "notes_on_the_results": {"notes": ["By their coarse meshes of k-points, the list's energies can be several meV off.", "The magnetic order is undecided, since the lowest states are too close to rank with confidence. One of them has a net moment of 3.0 μB per formula unit, and the values are for another. Spins are parallel out to 3.19 Å, and opposed in half of the Cu–Cu pairs at 4.55 Å and in half of the Ru–Ru pairs at 4.55 Å. The spins form alternating (110) layers, 4.6 Å apart.", "This is the lowest state found from ten collinear starts. The list's distances and energies, per Cu or Ru atom, are from rougher runs with fewer k-points, on the structure relaxed from parallel spins. With the full k-points, and relaxed only where that promised a gain, this state lies 0.9 meV per Cu or Ru atom below parallel spins. Relaxing this order promised next to no gain, so its structure is the one to which the parallel start relaxed. The gap depends on the order: in r²SCAN+U and on the same k-points, another state, with a net moment of 3.0 μB per formula unit, has a gap that is 0.05 eV narrower. The list leaves out further states, from +3.1 up.", "The electrons with a U may settle in several states, and this is the lowest that a search found in this cell.", "The crystal has moments on Ru, which has no U, and in our tests on such compounds the gap in r²SCAN+U was typically a third of HSE06's.", "The ground state leaves out spin–orbit coupling, which is strong on Ru, and can change or remove the moments, and with them the order and any gap."]}}